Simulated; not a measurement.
{"formula": "Cs4NpO5", "space_group": "I4", "property": "relaxed structure and formation energy", "method": {"name": "r²SCAN+rVV10", "program": "dft", "known_error": "On compounds of Pa to Cm in our tests, with or without rVV10, it missed over 50 measured formation enthalpies by 0.07 to 0.08 eV per atom and 147 volumes by 2.2% on average."}, "notes": ["A learned potential took the relaxation's first steps, and DFT finished it. No distortion of lower symmetry was looked for, except any that an order of spins or orbitals brings, so the crystal may be unstable against one.", "The values with spin–orbit coupling rest on a further run, with no atom moved and the spins started along c. All the others leave it out. With Pa to Cm we haven't tested the coupling's effect on the formation energy against measurement, and it can differ much between functionals and between programs.", "The hull is built from a list of measured and predicted phases of these elements, in the same method. Most of those were relaxed by a learned potential and then loosely by DFT, which in a few left the potential's cell as it was.", "In our tests the cohesive energies of Th to Cm missed by up to 1 eV per atom.", "A label such as O1 counts that element's sites, in the structure's order.", "The formation energy is relative to bcc Cs, α-Np and O₂ molecules.", "A partly filled 5f shell has several states in r²SCAN, and a calculation can end in one that is up to 0.1 eV per atom above the lowest, with another gap and another ranking of the magnetic orders.", "The moments on neptunium are the spins alone, without the orbital moment, which opposes the spin and is usually as large or larger. The real moments on neptunium, and their order, may be quite different, or they may vanish.", "Neptunium has no stable isotope, so this crystal is radioactive.", "Its gap is called direct or indirect in the zone of the magnetic cell, which is twice as large as the crystal's primitive cell and folds its bands. r²SCAN puts the filled 5f levels of neptunium too high and the empty ones too low, so the real gap may be much wider than r²SCAN's, as it was by 1.5 to 2 eV in our tests of three dioxides.", "With spin–orbit coupling a gap in r²SCAN+rVV10 is usually too narrow, so it needn't be nearer the real one than the gap without.", "r²SCAN+rVV10 can choose the wrong magnetic order, or give one to a crystal that really has none."], "caution": "Some of these results are doubtful; see the notes after them.", "structure": {"cell": {"a": 8.978, "c": 5.744}, "sites": [["Cs", "8c", 0.0927, 0.3025, 0], ["Np", "2a", 0, 0, 0.481], ["O", "2a", 0, 0, 0.1172], ["O", "8c", 0.0764, 0.2084, 0.4977]], "relaxed_in": "r²SCAN+rVV10", "before_relaxation": {"source": "a calculated one from the Alexandria database", "space_group": "I4", "cell": {"a": 9.215, "c": 5.97}, "sites": [["Cs", "8c", 0.1042, 0.2961, 0], ["Np", "2a", 0, 0, 0.4739], ["O", "2a", 0, 0, 0.1252], ["O", "8c", 0.0702, 0.2072, 0.4955]]}}, "values": {"formation_energy_eV_per_atom": -2.324, "energy_above_hull_meV_per_atom": 49, "cohesive_energy_eV_per_atom": 4.55, "band_gap_eV": 1.68, "gap_is_direct": true, "least_direct_gap_eV": 1.68, "density_g_per_cm3": 6.09, "volume_Å3_per_atom": 23.15, "magnetic_order": "antiferromagnetic", "kind_of_order_is_decided_in_this_method": false, "net_moment_μB_per_formula_unit": 0.0, "formation_energy_with_spin_orbit_eV_per_atom": -2.349, "band_gap_with_spin_orbit_eV": 1.4, "dimensions_of_bonding": 3, "is_polar": true, "nearest_neighbours_Å": {"Np–O": 1.99, "Cs–O": 2.92}, "neighbours": {"Cs": "6 O (5 at 2.92 to 3.04 and 1 at 3.62 Å)", "Np": "5 O (4 at 1.99 and 1 at 2.09 Å) [NpO₅ square pyramid]", "O1": "1 Np at 2.09 Å and 4 Cs at 2.92 Å", "O2": "1 Np at 1.99 Å and 5 Cs (4 at 2.97 to 3.04 and 1 at 3.62 Å)"}, "shortest_distances_of_other_pairs_Å": {"Cs–Cs": 3.92, "Cs–Np": 3.96}, "lowest_mixture_of_other_formulas": [{"formula": "Cs6NpO6", "space_group": "R-3", "share_of_atoms": 0.65, "formation_energy_eV_per_atom": -2.14, "structure_is_by_analogy": true}, {"formula": "Cs2NpO4", "space_group": "I4/mmm", "share_of_atoms": 0.35, "formation_energy_eV_per_atom": -2.748, "structure_is_from": "the Materials Project"}], "energy_above_that_mixture_meV_per_atom": 29}, "notes_on_the_results": {"notes": ["The lowest orders that were compared lie within 1 meV per magnetic atom of each other, so in this method the crystal would order only below about 10 K, if at all, unless other pairs of spins couple more strongly.", "The crystal lies 49 meV per atom above another structure of this formula, one built by analogy with a form of Tl₄NpO₅, in space group I4/m. That structure has a formation energy of −2.373 eV per atom and 24.5 Å³ per atom, and is listed with 10 atoms in its primitive cell. On its own mesh of k-points, that structure's gap is 1.8 eV in r²SCAN+rVV10 (a full calculation may find another magnetic order, and a gap that differs by about 1 eV).", "The relaxed crystal is itself among the listed phases, one from Alexandria.", "The magnetic order is undecided, since the lowest states are too close to rank with confidence.", "The gap depends on the order: in r²SCAN+rVV10 and on the same k-points, another state, with a net moment of 1.0 μB per formula unit, has a gap that is 0.16 eV narrower."]}, "run_times": {"relaxation_and_ground_state": ["The learned potential PET-OMat, first guess at the structure, which DFT may not use (10 atoms): 9 s on 4 vCPUs (Intel Xeon).", "r²SCAN+rVV10 single point, 6 runs: from 16 s (10 atoms, 45 k-points, light settings) to 79 s (10 atoms, 45 k-points, spin-polarised) on 4 vCPUs (Intel Xeon), summing to 4.7 min.", "r²SCAN+rVV10 single point, 9 runs (spin-polarised): from 25 s (20 atoms, 24 k-points, light settings) to 3.5 min (20 atoms, 128 k-points) on 16 vCPUs, summing to 8.7 min.", "r²SCAN+rVV10 relaxation (10 atoms, 45 k-points, spin-polarised, 11 steps): 2.1 min on 16 vCPUs (Intel Xeon).", "r²SCAN+rVV10 single point with band energies, 3 runs (20 atoms, spin-polarised): from 40 s (18 k-points, bands at 12 k-points) to 5.0 min (128 k-points, bands at 113 k-points) on 16 vCPUs, summing to 7.0 min.", "r²SCAN+rVV10+SOC single point with band energies, 2 runs (20 atoms, 18 k-points): 6.3 min (bands at 12 k-points) and 69 min (with a search for the band edges over many further k-points) on 16 vCPUs (Intel Xeon).", "Together these used 25 vCPU-hours."]}}